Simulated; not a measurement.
{"formula": "Dy3CoGaS7", "space_group": "P6_3", "property": "a calculation that gave no result", "of": {"calculation": "the electrons' response", "settings": {"functional": "hse06"}}, "method": {"name": "the electrons' response in HSE06, for the crystal as relaxed in r²SCAN", "program": "our DFT code"}, "notes": ["The remaining notes are on the crystal's structure and ground state.", "Dy is calculated as trivalent, with its 4f electrons held in the core, so their moment and levels are left out. Its PAW file is pslibrary's, regenerated with an added f projector that was set by agreement with VASP.", "r²SCAN can choose the wrong magnetic order, or give one to a crystal that really has none."], "caution": "The crystal's structure or ground state is in some doubt; see the notes after the results.", "structure": {"cell": {"a": 9.579, "c": 6.138}, "sites": [["Dy", "6c", 0.1559, 0.377, 0], ["Co", "2a", 0, 0, 0.173], ["Ga", "2b", "1/3", "2/3", 0.5735], ["S", "2b", "1/3", "2/3", 0.2082], ["S", "6c", 0.0881, 0.5674, 0.7312], ["S", "6c", 0.1028, 0.2358, 0.4081]], "relaxed_in": "r²SCAN", "starting_structure": "a calculated one from the Materials Project"}, "ground_state": {"method": "r²SCAN", "program": "our DFT code", "energy_above_hull_meV_per_atom": 26, "magnetic_order_without_4f_moments": "antiferromagnetic", "kind_of_order_is_decided_in_this_method": false}, "notes_on_the_results": {"notes": ["It was stopped before it finished.", "The remaining notes are on the crystal's structure and ground state.", "In its magnetic order, a distortion shifts atoms by up to 0.02 Å, which is averaged out in the structure that is given.", "Without a U, the gap in r²SCAN of a compound with moments on an open d shell can be several times too narrow."]}, "run_times": {"this_calculation": ["Our DFT code, HSE06 single point (48 atoms, 12 k-points, spin-polarised): 3.7 h on 16 vCPUs (Intel Xeon).", "Our DFT code, HSE06 DFPT permittivity and Born charges with their ground state, unfinished (48 atoms, 12 k-points, spin-polarised): 11 h on 32 vCPUs (Intel Xeon).", "Together these used 416 vCPU-hours."]}}